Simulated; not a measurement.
{"formula": "Cd3O2S", "space_group": "Cc", "property": "point defect", "of": {"defect": "S on Cd's site", "site": ["Cd", "4a", 0, 0.0804, 0]}, "method": {"name": "HSE06 supercell at one k-point, with the atoms held where r²SCAN left them after a search in PBEsol, and corrected for its size", "program": "VASP 6.6.1, with our DFT code for the band gap and the permittivities, and pydefect 0.10.1 for the correction"}, "notes": ["Only the nearest neighbours are listed, so longer bonds may be left out.", "A shallow level's depth isn't the hybrid's own, since the model takes its mass and permittivity from the study in r²SCAN.", "The remaining notes are on the crystal's structure and ground state.", "The gap of an oxide of Zn, Cd, In or tetravalent Sn in r²SCAN is often half the real one."], "caution": "Some of these results are doubtful; see the notes after them.", "structure": {"cell": {"a": 6.493, "b": 11.371, "c": 6.449, "beta": 108.76}, "sites": [["Cd", "4a", 0, 0.0804, 0], ["Cd", "4a", 0.0561, 0.2263, 0.5059], ["Cd", "4a", 0.0568, 0.3956, 0.0427], ["O", "4a", 0.4116, 0.2587, 0.6427], ["O", "4a", 0.4101, 0.4185, 0.1387], ["S", "4a", 0.4112, 0.0903, 0.1324]], "relaxed_in": "r²SCAN", "starting_structure": "a calculated one from the Alexandria database"}, "values": {"host_band_gap_eV": 1.14, "stable_charges": null, "transition_levels": [{"charges": "+4/+3", "above_valence_band_eV": 0.93, "below_conduction_band_eV": 0.21, "kind": "shallow donor"}, {"charges": "+3/+2", "above_valence_band_eV": 1.02, "below_conduction_band_eV": 0.12, "kind": "shallow donor"}, {"charges": "+2/+1", "above_valence_band_eV": null, "below_conduction_band_eV": null}, {"charges": "+1/0", "above_valence_band_eV": null, "below_conduction_band_eV": null}]}, "ground_state": {"method": "r²SCAN", "program": "our DFT code", "energy_above_hull_meV_per_atom": 88, "magnetic_order": "none"}, "notes_on_the_results": {"notes": ["Charges from +4 to +2 were calculated, in a supercell of 48 atoms whose images lie 9.9 Å apart. There, at one mean-value k-point, away from Γ, VASP relaxed eleven defect structures with PBEsol, and then, with r²SCAN, the best at each charge that the defect held. A relaxation stops, often at its first step in the second functional, once it is predicted to gain under 4 meV more in the first or 8 meV in the second, and that gain is counted. One that runs out of steps may have up to 50 meV left. The size correction (after Kumagai and Oba) uses a static permittivity of 10.9 to 11.1 by axis, from our DFT code's perturbation theory with r²SCAN. That functional gives this crystal a direct gap of only 0.42 eV, so the permittivity is a rough one, from a coarse k-mesh that avoids the points of high symmetry. Of three sites it is on the one that is lowest at a charge of +4, by 0.00 and 1.05 eV in PBEsol. Its other charges were started only there, and on another site its levels may differ.", "VASP then ran HSE06 on two of the defect's structures and on the perfect cell, with the atoms held. Those are the states that were stable in r²SCAN or might become so, and the hybrid hasn't tested any other charge. The valence-band top is the perfect cell's highest level, moved by r²SCAN's step from its k-point to the true top, and the gap of 1.1 eV is HSE06's by our DFT code.", "The study in r²SCAN has these doubts. No charge more negative than +2 was calculated. The defect may rearrange again to take more carriers, so which of those are stable isn't known. The hybrid ran only on its structures, so a level beside a charge of +1 and 0 isn't settled here either.", "As the Fermi level rises through the gap, the defect's charge seems to go from +4 to +3, then +2, then +1, then 0. (+4/+3) is shallow: no deeper state of its electron was found, and a hydrogen-like model with a calculated band mass of 0.11 free-electron masses binds it by roughly 0.21 eV. (+3/+2) is shallow: no deeper state of its electron was found, and a hydrogen-like model with a calculated band mass of 0.11 free-electron masses binds it by roughly 0.12 eV. (+2/+1) is shallow: no supercell had that charge, and a hydrogen-like model with a calculated band mass of 0.11 free-electron masses binds it by roughly 0.052 eV. (+1/0) is shallow: no supercell had that charge, and a hydrogen-like model with a calculated band mass of 0.11 free-electron masses binds it by roughly 0.013 eV. No negative state was found to be stable in the gap.", "Counting from the valence-band top, the study from r²SCAN's energies, in the same gap, has (+4/+2) at 0.83 eV; (+2/+1) shallow, about 0.052 eV from the conduction-band bottom by a hydrogen-like model; (+1/0) shallow, about 0.013 eV from the conduction-band bottom by a hydrogen-like model. Not all of that study's levels are settled.", "At a charge of +4, it has 3 O at 1.48 Å and 1 S at 2.08 Å, where Cd had 3 O at 2.21 Å and 1 S at 2.53 Å, and 3 O atoms have moved 0.8 to 0.9 Å towards the defect's site.", "At a charge of +4, HSE06 leaves a force of 1.1 eV/Å, net of any in the perfect cell, on an atom, so that state might gain up to some tenths of an eV by relaxing.", "No run was made at a charge of +1 and 0, so a deeper state there isn't ruled out. No run was made at a negative charge, since the search stops where PBEsol shows no level of the defect's own for more electrons, so such a state isn't ruled out."], "on_the_method": {"known_error": "This sort of defect wasn't checked systematically, but donors' levels deeper than 0.1 eV were 0.3 eV from measured ones on average, and anion vacancies' 0.5 eV."}}, "run_times": {"this_property": ["Our DFT code, r²SCAN single point (12 atoms, 36 k-points): 7 s on 4 vCPUs (AMD EPYC 9R45).", "Our DFT code, HSE06 single point (12 atoms, 80 k-points): 84 s on 16 vCPUs (Intel Xeon).", "Our DFT code, r²SCAN single point with band energies (12 atoms, 100 k-points, bands at 4 k-points): 21 s on 4 vCPUs (Intel Xeon 6975P-C).", "Our DFT code, r²SCAN DFPT permittivity and Born charges with their ground state (12 atoms, 36 k-points): 15 min on 4 vCPUs (Intel Xeon Platinum 8488C).", "Our DFT code, r²SCAN DFPT Γ-point phonons with their ground state (12 atoms, 36 k-points): 75 min on 4 vCPUs (Intel Xeon 6975P-C).", "pydefect, finite-size charge corrections, 15 runs: 2 s each on 4 vCPUs (Intel Xeon), summing to 30 s.", "Its runs, timed or not, include those on the perfect crystal, and the semilocal search for the defect's structures."]}}